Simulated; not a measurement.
{"formula": "BaBi2B4O10", "space_group": "P2_1/c", "property": "point defect", "of": {"defect": "La on Ba's site"}, "method": {"name": "HSE06 supercell at one k-point, with the atoms held where r²SCAN left them after a search in PBEsol, and corrected for its size", "program": "VASP 6.6.1, with our DFT code for the band gap and the permittivities, and pydefect 0.10.1 for the correction"}, "notes": ["Charges from +1 to −1 were calculated, in a supercell of 136 atoms whose images lie 12.0 Å apart. There, at one mean-value k-point, away from Γ, VASP relaxed eleven defect structures with PBEsol, and then, with r²SCAN, the best at each charge that the defect held. A relaxation stops, often at its first step in the second functional, once it is predicted to gain under 4 meV more in the first or 8 meV in the second, and that gain is counted. One that runs out of steps may have up to 50 meV left. The size correction (after Kumagai and Oba) uses a static permittivity of 11.1 to 16.0 by axis.", "Where La has a partly filled d or f shell, its levels are less sure, since its structures and spins come from semilocal functionals, and a hybrid too can misplace such a shell.", "This La has its usual valence at a charge of +1, so at −1 the last electrons may be trapped on the host's atoms beside it. Only the nearest neighbours are listed, so longer bonds may be left out.", "In such a compound of Bi, HSE06's gap may be too wide as well as too narrow, and the levels' depths err with it.", "The remaining notes are on the crystal's structure and ground state.", "With spin–orbit coupling a gap in r²SCAN is usually too narrow, so it needn't be nearer the real one than the gap without."], "caution": "Some of these results are doubtful; see the notes after them.", "structure": {"cell": {"a": 10.173, "b": 6.392, "c": 12.491, "beta": 102.99}, "sites": [["Ba", "4e", 0.1276, 0.0936, 0.3765], ["Bi", "4e", 0.273, 0.6493, 0.6283], ["Bi", "4e", 0.4834, 0.178, 0.6169], ["B", "4e", 0.0063, 0.1094, 0.1048], ["B", "4e", 0.1971, 0.1292, 0.659], ["B", "4e", 0.2166, 0.5842, 0.3276], ["B", "4e", 0.3879, 0.2049, 0.8297], ["O", "4e", 0.0556, 0.5818, 0.6374], ["O", "4e", 0.0889, 0.2353, 0.5766], ["O", "4e", 0.1264, 0.6641, 0.3996], ["O", "4e", 0.1323, 0.0083, 0.73], ["O", "4e", 0.2733, 0.5024, 0.0966], ["O", "4e", 0.2874, 0.7272, 0.7982], ["O", "4e", 0.2889, 0.2124, 0.2257], ["O", "4e", 0.313, 0.0653, 0.8885], ["O", "4e", 0.4385, 0.124, 0.4054], ["O", "4e", 0.4959, 0.0965, 0.7901]], "relaxed_in": "r²SCAN", "starting_structure": "a calculated one from the Materials Project"}, "values": {"host_band_gap_eV": 4.7, "stable_charges": null, "transition_levels": [{"charges": "+1/-1", "above_valence_band_eV": null, "below_conduction_band_eV": null}]}, "ground_state": {"method": "r²SCAN", "program": "our DFT code", "energy_above_hull_meV_per_atom": 0, "magnetic_order": "none"}, "notes_on_the_results": {"notes": ["VASP then ran HSE06 on three of the defect's structures and on the perfect cell, with the atoms held. Those are the states that were stable in r²SCAN or might become so, with any other spin that lay lowest in PBEsol but that neither of the two could hold, and the hybrid hasn't tested any other charge. The valence-band top is the perfect cell's highest level, moved by r²SCAN's step from its k-point to the true top, and the gap of 4.7 eV is HSE06's by our DFT code. These values leave out spin–orbit coupling, which narrows the ground state's gap by 0.41 eV.", "The study in r²SCAN has these doubts. At a charge of 0 the electron settles on La, whose empty 4f levels r²SCAN puts too low, so that charge's energy and levels aren't settled. Whether a charge more negative than 0 is stable isn't known, since that turns on an energy that this method can't give. The hybrid ran only on its structures, so a level beside a charge of 0 isn't settled here either.", "As the Fermi level rises through the gap, the defect's charge seems to go from +1 to −1. (+1/−1) isn't settled: at a charge of 0, the study in r²SCAN, with self-interaction taken out, traps its electron, and the hybrid binds it less than that study does, and by under 0.6 eV if at all, on a structure from that study. Whatever that state's energy, the charges +1 and −1 cross 3.84 eV above the valence-band top and 0.86 eV below the conduction-band bottom, so the donor level is at least that deep. The charge of −1 may not be stable at all, since the state at a charge of 0 may lie lower.", "Counting from the valence-band top, the study from r²SCAN's energies, in the same gap, has (+1/0) at 3.61 eV; (0/−1) unsettled at 4.18 eV. That study's energy at a charge of 0 isn't plain r²SCAN's, whose self-interaction tends to spread a carrier. The trapped electron's energy is taken from its orbital, as calculated in the same structure without that carrier. Not all of that study's levels are settled.", "At a charge of +1, it has 12 O at 2.62 to 3.21 Å and 3 B at 3.00 to 3.33 Å, where Ba had 12 O at 2.76 to 3.19 Å and 3 B at 3.12 to 3.36 Å. At a charge of −1, it has 12 O at 2.62 to 3.31 Å and 3 B at 2.98 to 3.27 Å, where Ba had 12 O at 2.76 to 3.19 Å and 3 B at 3.12 to 3.36 Å, and one Bi atom has moved 0.8 Å away from the defect's site.", "In HSE06 some of the charge is in a band at a charge of 0, so that state is left out.", "With self-interaction taken out, the study in r²SCAN traps an electron 1.08 eV from the conduction-band bottom, at a charge of 0. Methods can differ by half an eV or more on such a carrier, even on one structure.", "These further numbers aren't settled. A state at a charge of 0 isn't counted, since some of the charge is in a band. If it is counted, then by HSE06's own states, at +1, 0 and −1, (+1/0) lies 0.36 eV inside the conduction band. The energy of so spread an electron depends on the cell. At its one k-point, the perfect crystal's lowest empty level lies 0.02 eV above the conduction-band bottom, and the electron gains up to 0.08 eV by exchange with itself.", "The remaining notes are on the crystal's structure and ground state.", "The ground state's band edges weren't searched for again with spin–orbit coupling, so its gap with that may be too wide.", "Without spin–orbit coupling, a wide gap in r²SCAN of an oxide of Bi is typically within about 10% of the measured edge of absorption."], "on_the_method": {"known_error": "Twenty donors' levels were 0.13 eV from measured ones on average, but the eight deeper than 0.1 eV were 0.3 off and the worst 1.2."}}, "run_times": {"this_property": ["Our DFT code, r²SCAN single point (68 atoms, 18 k-points): 20 s on 16 vCPUs (AMD EPYC).", "Our DFT code, HSE06 single point with band energies (68 atoms, 12 k-points, bands at 2 k-points): 6.1 min on 32 vCPUs (AMD EPYC).", "Our DFT code, r²SCAN single point with band energies (68 atoms, 30 k-points, bands at 4 k-points): 18 s on 16 vCPUs (AMD EPYC).", "Our DFT code, r²SCAN DFPT Γ-point phonons, permittivity and Born charges with their ground state (68 atoms, 18 k-points, further k-points of its own for the field's response): 7.0 min on 16 vCPUs (AMD EPYC).", "pydefect, finite-size charge corrections, 21 runs: 2 to 6 s each on 4 vCPUs, summing to 74 s.", "Its runs, timed or not, include those on the perfect crystal, and the semilocal search for the defect's structures."]}}